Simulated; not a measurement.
{"formula": "Sr2SiO4", "space_group": "P2_1/c", "property": "effective masses", "method": {"name": "r²SCAN without spin–orbit coupling or phonons, as the bare bands' conductivity masses, averaged over each edge's carriers at 300 K", "program": "The DFT code and BoltzTraP2 26.3.1"}, "notes": ["A carrier's mass is the harmonic mean over directions.", "The distance to the next band is the least at one k-point, among the states within 0.1 eV of the edge.", "Coordinates of k are in the reciprocal axes of the conventional cell.", "The remaining notes are on the crystal's structure and ground state.", "The gap in r²SCAN is typically 20 to 30% too narrow, by our tests."], "caution": "Some of these results are doubtful; see the notes after them.", "structure": {"cell": {"a": 5.673, "b": 7.089, "c": 11.01, "beta": 117.85}, "sites": [["Sr", "4e", 0.0296, 0.0003, 0.3026], ["Sr", "4e", 0.3135, 0.1579, 0.0767], ["Si", "4e", 0.3395, 0.7212, 0.0813], ["O", "4e", 0.155, 0.6774, 0.6412], ["O", "4e", 0.2429, 0.6816, 0.4292], ["O", "4e", 0.2909, 0.0042, 0.5698], ["O", "4e", 0.3459, 0.2308, 0.8221]], "relaxed_in": "r²SCAN", "starting_structure": "a calculated one from the Materials Project"}, "values": {"electron_mass_mₑ": 0.45, "electron_masses_by_direction_mₑ": {"at 29° from the normal to the bc plane": 0.42, "at 29° from c": 0.45, "along b": 0.5}, "electron_density_of_states_mass_mₑ": 0.44, "effective_density_of_conduction_states_at_300_K_per_cm3": 7.4e+18, "conduction_bottom_at": "Γ", "distance_to_the_next_conduction_band_eV": 0.89, "hole_mass_mₑ": 5.2, "hole_masses_by_direction_mₑ": {"along b": 3.4, "at 20° from the normal to the bc plane": 4.5, "at 20° from c": 18}, "hole_density_of_states_mass_mₑ": 5.7, "effective_density_of_valence_states_at_300_K_per_cm3": 3.4e+20, "valence_top_at": "zone-boundary point k = (0.5, 0, 0)", "distance_to_the_next_valence_band_eV": 0.0}, "ground_state": {"method": "r²SCAN", "program": "dft", "energy_above_hull_meV_per_atom": 0, "magnetic_order": "none"}, "notes_on_the_results": {"on_the_method": {"known_error": "We have no test on bands as narrow as its holes', whose masses depend strongly on the functional, and whose real carriers often hop as small polarons, while in our tests the electrons' masses of 12 semiconductors were 8% off HSE06's."}}, "run_times": {"this_property": ["r²SCAN single point with band energies, 6 runs (28 atoms, 24 k-points): from 7 s (bands at 35 k-points) to 85 s (bands at 320 k-points) on 16 vCPUs, summing to 4.0 min.", "BoltzTraP2, band interpolation and Boltzmann transport (28 atoms, 9 bands, 589 irreducible k-points): 21 s on 4 vCPUs (AMD EPYC).", "Together these used 66 vCPU-minutes."]}}